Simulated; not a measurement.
{"formula": "Na2ThTe3", "space_group": "C2/m", "property": "orbital make-up of the electronic states", "method": {"name": "r²SCAN+rVV10, with Löwdin's projections of the states", "program": "our DFT code", "known_error": "In our tests on 61 crystals, our DFT code and VASP agreed within 0.05 eV on a centre and 1 point on a share nine times in ten, but another choice of orbitals often changes a share by 10 to 60% of itself, and typically moves a centre by 0.1 eV, or by 0.3 for an early metal's d and 0.7 for a metal's p."}, "notes": ["Our DFT code projects the states on free atoms' orbitals, made orthogonal by Löwdin's method, and our own script averages over energy, so counts and shares are approximate.", "A shell's centre is the mean energy of the middle 80% of its filled states, over all its element's atoms, and its marks are the means around their 10% and 90% points. Its count includes its share of the bonds, so a formally empty shell has one too.", "Energies are from the valence-band top, and states are counted down to −12 eV, or −17 for Th 6d, Te 5s and Te 5p. A shell may have gaps between its marks, so its centre is a mean and needn't be a level. Weight in a distant band can pull a mark far out, and the centre too.", "The shares of the highest filled and the lowest empty state are means over any states that are degenerate with them. Those within 0.3 eV can differ, since a flatter band nearby can outweigh that state.", "In reality the 5f states of Th are much changed by spin–orbit coupling and by correlation, which are left out, so their figures are only a rough guide.", "The rest of the states lies in shells that aren't named, such as most elements' outer s, or in no orbital, as between the atoms. Most metals' empty p shells aren't projected on, so their neighbours' counts and shares take in part of that weight.", "The d shell of Th is wide enough to take in part of the neighbours' states, so its weight in the filled states can be too high.", "The f shell of Th is empty in the free atom, so its count is mixed in from other states, and its weight in the filled states depends much on the projection.", "r²SCAN puts the empty f levels of Th too low, so their share of the lowest empty states can be too high.", "These states are calculated without spin–orbit coupling, which would split Te 5p, Th 5f and Th 6d.", "The remaining notes are on the crystal's structure and ground state.", "The gap in r²SCAN+rVV10 is typically 20 to 30% too narrow, by our tests.", "With spin–orbit coupling a gap in r²SCAN+rVV10 is usually too narrow, so it needn't be nearer the real one than the gap without."], "values": {"filled_shells": {"Th 6d": {"electrons_per_atom": 2.4, "centre_eV": null, "lower_mark_eV": null, "upper_mark_eV": -0.8}, "Th 5f": {"electrons_per_atom": 0.6, "centre_eV": -0.67, "lower_mark_eV": -2.9, "upper_mark_eV": -0.2}, "Te 5s": {"electrons_per_atom": 1.7, "centre_eV": -9.68, "lower_mark_eV": -10.0, "upper_mark_eV": -9.0}, "Te 5p": {"electrons_per_atom": 4.7, "centre_eV": -1.25, "lower_mark_eV": -2.5, "upper_mark_eV": -0.3}}, "shares_within_0.3_eV_of_the_valence_band_top_percent": {"Te 5p": 87, "Th 5f": 9, "Th 6d": 2, "the rest": 2}, "shares_within_0.3_eV_of_the_conduction_band_bottom_percent": {"Th 6d": 63, "Th 5f": 17, "Te 5p": 9, "the rest": 11}, "shares_of_the_highest_filled_state_percent": {"Te 5p": 87, "Th 5f": 10, "Th 6d": 1, "the rest": 1}, "shares_of_the_lowest_empty_state_percent": {"Th 6d": 72, "Te 5p": 8, "Th 5f": 7, "Te 5s": 1, "the rest": 13}}, "structure": {"cell": {"a": 7.868, "b": 13.621, "c": 7.825, "beta": 109.61}, "sites": [["Na", "2a", 0, 0, 0], ["Na", "2d", 0, 0.5, 0.5], ["Na", "4g", 0, 0.3373, 0], ["Th", "4h", 0, 0.1674, 0.5], ["Te", "4i", 0.2355, 0, 0.742], ["Te", "8j", 0.2464, 0.1726, 0.2584]], "relaxed_in": "r²SCAN+rVV10", "starting_structure": "a calculated one, made by putting other elements into a structure from the Materials Project or the Crystallography Open Database and relaxing it with the learned potential PET-OMat"}, "ground_state": {"method": "r²SCAN+rVV10", "program": "our DFT code", "energy_above_hull_meV_per_atom": 0, "magnetic_order": "none"}, "notes_on_the_results": {"notes": ["Part of Th 6d lies far down, among the s bands, which pull its lower mark down to −8.8 eV, and can pull its centre too, which comes out at −2.37 eV, so neither is given as a value."]}, "run_times": {"this_property": ["Our DFT code, r²SCAN+rVV10 single point with density of states (12 atoms, 4×4×4 k-mesh, 648-point k-mesh for the density of states): 38 s on 16 vCPUs (AMD EPYC)."]}}